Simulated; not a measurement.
{"formula": "GdCd3", "space_group": "P6_3/mmc", "property": "relaxed structure and formation energy", "method": {"name": "r²SCAN", "program": "dft", "known_error": "On alloys and other crystals with few anions or none in our tests, it missed measured formation enthalpies by 0.05 eV per atom and volumes by 1.5% on average. Its competing phases and elements may have used one too. Put on one zero, their energies agreed within 0.13 meV per atom in nine of ten, but about one magnetic run in fifty ended in another state."}, "notes": ["A learned potential took the relaxation's first steps, and DFT finished it. No distortion of lower symmetry was looked for, except any that an order of spins or orbitals brings, so the crystal may be unstable against one.", "The hull is built from a list of measured and predicted phases of these elements, in the same method. Most of those were relaxed by a learned potential and then loosely by DFT, which in a few left the potential's cell as it was.", "The states at the Fermi level are averaged over about 0.1 eV.", "The formation energy is relative to ferromagnetic hcp Gd and hcp Cd.", "r²SCAN can choose the wrong magnetic order in a metal."], "values": {"formation_energy_eV_per_atom": -0.303, "energy_above_hull_meV_per_atom": 0, "cohesive_energy_eV_per_atom": 2.11, "band_gap_eV": 0.0, "states_at_fermi_level_per_eV_per_atom": 0.45, "unenhanced_sommerfeld_coefficient_mJ_per_K2_per_mol_of_atoms": 1.06, "density_g_per_cm3": 8.68, "volume_Å3_per_atom": 23.65, "magnetic_order": "antiferromagnetic", "kind_of_order_is_decided_in_this_method": true, "net_moment_μB_per_formula_unit": 0.0, "dimensions_of_bonding": 3, "is_polar": false, "nearest_neighbours_Å": {"Cd–Cd": 3.08, "Gd–Cd": 3.18}, "neighbours": {"Gd": "12 Cd (6 at 3.18 and 6 at 3.33 Å) [anticuboctahedron]", "Cd": "8 Cd (4 at 3.08, 2 at 3.18 and 2 at 3.47 Å) and 4 Gd (2 at 3.18 and 2 at 3.33 Å) [anticuboctahedron]"}, "lowest_mixture_of_other_formulas": [{"formula": "GdCd5", "space_group": "C2/m", "share_of_atoms": 0.5, "formation_energy_eV_per_atom": -0.221, "structure_is_by_analogy": true}, {"formula": "GdCd2", "space_group": "P6/mmm", "share_of_atoms": 0.5, "formation_energy_eV_per_atom": -0.369, "structure_is_from": "the Materials Project"}], "energy_above_that_mixture_meV_per_atom": -8}, "structure": {"cell": {"a": 6.649, "c": 4.943}, "sites": [["Gd", "2c", "1/3", "2/3", 0.25], ["Cd", "6h", 0.8405, 0.681, 0.25]], "relaxed_in": "r²SCAN", "before_relaxation": {"source": "a calculated one from the Materials Project", "space_group": "P6_3/mmc", "cell": {"a": 6.648, "c": 4.96}, "sites": [["Gd", "2c", "1/3", "2/3", 0.25], ["Cd", "6h", 0.8402, 0.6804, 0.25]]}}, "notes_on_the_results": {"notes": ["Another structure of this formula, one built by analogy with a form of TbCd₃, in space group Cmcm, lies 4 meV per atom above the crystal, which counts as a tie, and has nearly the same volume.", "The relaxed crystal is itself among the listed phases, one from the Materials Project, and the Materials Project or the COD lists a sample in its space group."]}, "run_times": {"relaxation_and_ground_state": ["r²SCAN single point, 9 runs (spin-polarised): from 7 s (8 atoms, 80 k-points) to 60 s (8 atoms, 640 k-points) on 4 vCPUs, summing to 4.4 min.", "r²SCAN relaxation (8 atoms, 288 k-points, spin-polarised, 6 steps): 42 s on 4 vCPUs (Intel Xeon 6975P-C).", "r²SCAN single point with band energies (8 atoms, 640 k-points, bands at 116 k-points, spin-polarised): 58 s on 4 vCPUs (AMD EPYC 9R45).", "Together these used 24 vCPU-minutes."]}}